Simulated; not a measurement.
{"formula": "Li3Ag3ZnF8", "space_group": "R-3m", "property": "relaxed structure and formation energy", "method": {"name": "r²SCAN", "program": "dft", "known_error": "On oxides and halides in our tests, it missed measured formation enthalpies by 0.07 eV per atom and volumes by 1% on average. Its competing phases and elements may have used any of our builds. Put on one zero, their energies agreed within 0.13 meV per atom in nine of ten, but about one magnetic run in fifty ended in another state."}, "notes": ["The hull is built from a list of measured and predicted phases of these elements, in the same method. Most of those were relaxed by a learned potential and then loosely by DFT, which in a few left the potential's cell as it was.", "In our tests the cohesive energies of 22 transition metals missed by 0.4 eV per atom on average, and a compound carries its elements' errors in proportion.", "A label such as F1 counts that element's sites, in the structure's order.", "The formation energy is relative to bcc Li, fcc Ag, hcp Zn and F₂ molecules.", "Our list of phases has no other structure of this formula, so none was compared.", "r²SCAN puts Cu's and Ag's filled d levels too high, so such a compound's gap is typically 1 to 2 eV too narrow, and can close."], "values": {"formation_energy_eV_per_atom": -2.22, "energy_above_hull_meV_per_atom": 33, "cohesive_energy_eV_per_atom": 3.68, "band_gap_eV": 2.45, "gap_is_direct": true, "least_direct_gap_eV": 2.45, "density_g_per_cm3": 5.3, "volume_Å3_per_atom": 11.74, "magnetic_order": "none", "dimensions_of_bonding": 3, "is_polar": false, "nearest_neighbours_Å": {"Li–F": 2.01, "Zn–F": 2.02, "Ag–F": 2.46}, "neighbours": {"Li": "6 F (2 at 2.01 and 4 at 2.05 Å) [LiF₆ octahedron, angles 86 to 94°]", "Ag": "6 F (4 at 2.46 and 2 at 2.51 Å) and 4 Ag at 2.96 Å", "Zn": "6 F at 2.02 Å [ZnF₆ octahedron]", "F1": "3 Li at 2.01 Å and 3 Ag at 2.51 Å", "F2": "1 Zn at 2.02 Å, 2 Li at 2.05 Å and 2 Ag at 2.46 Å"}, "shortest_distances_of_other_pairs_Å": {"Li–Li": 2.96, "Li–Zn": 2.96, "Li–Ag": 3.36, "Ag–Zn": 3.36}, "lowest_mixture_of_other_formulas": [{"formula": "Ag2ZnF4", "space_group": "Pbam", "share_of_atoms": 0.467, "formation_energy_eV_per_atom": -1.78, "structure_is_from": "OQMD"}, {"formula": "LiF", "space_group": "Fm-3m", "share_of_atoms": 0.4, "formation_energy_eV_per_atom": -3.171, "structure_is_from": "the Materials Project"}, {"formula": "AgF", "space_group": "P6_3/mmc", "share_of_atoms": 0.133, "formation_energy_eV_per_atom": -1.159, "structure_is_from": "our own calculations"}], "energy_above_that_mixture_meV_per_atom": 33}, "structure": {"cell": {"a": 5.929, "c": 17.345}, "sites": [["Li", "9d", 0.5, 0, 0.5], ["Ag", "9e", 0.5, 0, 0], ["Zn", "3b", 0, 0, 0.5], ["F", "6c", 0, 0, 0.2276], ["F", "18h", 0.1642, 0.8358, 0.5638]], "relaxed_in": "r²SCAN", "before_relaxation": {"source": "a calculated one from the Alexandria database", "space_group": "C2/m", "cell": {"a": 10.517, "b": 6.093, "c": 6.975, "beta": 122.69}, "sites": [["Li", "2a", 0, 0, 0], ["Li", "4e", 0.25, 0.25, 0], ["Ag", "2d", 0, 0.5, 0.5], ["Ag", "4f", 0.25, 0.25, 0.5], ["Zn", "2b", 0, 0.5, 0], ["F", "4i", 0.2342, 0, 0.1837], ["F", "4i", 0.2697, 0, 0.8089], ["F", "8j", 0.0131, 0.2524, 0.8092]]}}, "notes_on_the_results": {"notes": ["DFT reaches this structure both by itself and after a learned potential has taken the relaxation's first steps. No distortion of lower symmetry was looked for, except any that an order of spins or orbitals brings, so the crystal may be unstable against one.", "The crystal's relaxation began in space group C2/m with 15 atoms in the primitive cell, and ended within 0.03 Å of the higher symmetry of space group R-3m.", "Through its 6 F, Li shares edges with 4 Li, 4 Ag and 2 Zn, and corners with 6 Ag. Through its 6 F, Ag shares edges with 4 Li, 4 Ag and 2 Zn, and corners with 6 Li. Through its 6 F, Zn shares edges with 6 Li and 6 Ag.", "The AgF in the mixture lies 20 meV per atom below a measured form, which is in space group Fm-3m (COD 9008598).", "No moments survive from a start with parallel spins.", "The band gap is direct, at Γ."]}, "run_times": {"relaxation_and_ground_state": ["The learned potential PET-MAD, first guess at the structure, which DFT may not use (15 atoms): 18 s on 4 vCPUs (AMD EPYC).", "r²SCAN single point, 2 runs (15 atoms, 60 k-points, spin-polarised): 19 to 27 s each on 4 vCPUs (Intel Xeon).", "r²SCAN relaxation, 3 runs (15 atoms): from 7 s (60 k-points, 6 steps) to 12 s (231 k-points, 2 steps) on 16 vCPUs (Intel Xeon), summing to 30 s.", "r²SCAN relaxation (15 atoms, 36 k-points, 6 steps): 18 s on 4 vCPUs (Intel Xeon).", "r²SCAN single point with band energies (15 atoms, 60 k-points, bands at 86 k-points): 5 s on 16 vCPUs (AMD EPYC).", "r²SCAN single point with band energies (15 atoms, 60 k-points, bands at 5 k-points): 8 s on 4 vCPUs (Intel Xeon).", "Together these used 15 vCPU-minutes."]}}